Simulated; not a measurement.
{"formula": "Zn4Ta2O9", "space_group": "Pbcn", "property": "relaxed structure and formation energy", "method": {"name": "r²SCAN", "program": "dft", "known_error": "On oxides and halides in our tests, it missed measured formation enthalpies by 0.07 eV per atom and volumes by 1% on average. Its competing phases and elements may have used any of our builds. Put on one zero, their energies agreed within 0.13 meV per atom in nine of ten, but about one magnetic run in fifty ended in another state."}, "notes": ["A learned potential took the relaxation's first steps, and DFT finished it. No distortion of lower symmetry was looked for, except any that an order of spins or orbitals brings, so the crystal may be unstable against one.", "The values with spin–orbit coupling rest on a further run, with no atom moved. All the others leave it out.", "The hull is built from a list of measured and predicted phases of these elements, in the same method. Most of those were relaxed by a learned potential and then loosely by DFT, which in a few left the potential's cell as it was.", "In our tests the cohesive energies of 22 transition metals missed by 0.4 eV per atom on average, and a compound carries its elements' errors in proportion.", "A label such as Zn1 counts that element's sites, in the structure's order.", "The formation energy is relative to hcp Zn, bcc Ta and O₂ molecules.", "The relaxed crystal is itself among the listed phases, one from the Materials Project.", "In a wide-gap oxide of Ti, V, Nb, Ta, Mo or W, the gap in r²SCAN is typically 0 to 15% below the measured edge of absorption, by our tests."], "values": {"formation_energy_eV_per_atom": -2.298, "energy_above_hull_meV_per_atom": 34, "cohesive_energy_eV_per_atom": 5.46, "band_gap_eV": 3.82, "gap_is_direct": false, "least_direct_gap_eV": 3.96, "density_g_per_cm3": 7.72, "volume_Å3_per_atom": 11.01, "magnetic_order": "none", "formation_energy_with_spin_orbit_eV_per_atom": -2.296, "band_gap_with_spin_orbit_eV": 3.81, "least_direct_gap_with_spin_orbit_eV": 3.94, "dimensions_of_bonding": 3, "is_polar": false, "nearest_neighbours_Å": {"Ta–O": 1.85, "Zn–O": 1.98}, "neighbours": {"Zn1": "6 O at 2.00 to 2.30 Å [ZnO₆ octahedron, uneven bonds, angles 85 to 95°]", "Zn2": "6 O at 1.98 to 2.34 Å [ZnO₆ octahedron, uneven bonds, angles 79 to 108°]", "Ta": "6 O at 1.85 to 2.25 Å [TaO₆ octahedron, uneven bonds, angles 71 to 105°]", "O1 and O3": "2 Zn at 1.98 to 2.00 Å and 2 Ta at 2.04 to 2.25 Å", "O2": "1 Ta at 1.89 Å and 3 Zn (1 at 2.07, 1 at 2.12 and 1 at 2.34 Å)", "O4": "1 Ta at 1.96 Å and 4 Zn at 2.17 to 2.34 Å", "O5": "1 Ta at 1.85 Å and 2 Zn at 2.00 and 2.05 Å"}, "shortest_distances_of_other_pairs_Å": {"Zn–Zn": 2.89, "Ta–Ta": 3.11, "Zn–Ta": 3.16}, "lowest_mixture_of_other_formulas": [{"formula": "Zn3Ta2O8", "space_group": "C2/c", "share_of_atoms": 0.867, "formation_energy_eV_per_atom": -2.438, "structure_is_from": "the Materials Project"}, {"formula": "ZnO", "space_group": "P6_3mc", "share_of_atoms": 0.133, "formation_energy_eV_per_atom": -1.636, "structure_is_from": "the Materials Project"}], "energy_above_that_mixture_meV_per_atom": 34}, "structure": {"cell": {"a": 8.936, "b": 5.156, "c": 14.336}, "sites": [["Zn", "8d", 0.163, 0.0037, 0.0016], ["Zn", "8d", 0.1647, 0.003, 0.8001], ["Ta", "8d", 0.0191, 0.4988, 0.1422], ["O", "4c", 0, 0.7823, 0.25], ["O", "8d", 0.0069, 0.1702, 0.4147], ["O", "8d", 0.1437, 0.3547, 0.2496], ["O", "8d", 0.1603, 0.3255, 0.9038], ["O", "8d", 0.1675, 0.3413, 0.5733]], "relaxed_in": "r²SCAN", "before_relaxation": {"source": "a calculated one from the Alexandria database", "space_group": "Pbcn", "cell": {"a": 9.08, "b": 5.227, "c": 14.513}, "sites": [["Zn", "8d", 0.163, 0.0027, 0.002], ["Zn", "8d", 0.165, 0.0034, 0.7989], ["Ta", "8d", 0.0181, 0.4991, 0.1422], ["O", "4c", 0, 0.7812, 0.25], ["O", "8d", 0.0068, 0.1728, 0.415], ["O", "8d", 0.1426, 0.3557, 0.2496], ["O", "8d", 0.1591, 0.3242, 0.9037], ["O", "8d", 0.1665, 0.3438, 0.5734]]}}, "notes_on_the_results": {"notes": ["Through its 6 O, Zn1 shares a face with 1 Zn, edges with 3 Zn, and corners with 3 Zn (Zn–O–Zn 132 to 134°) and 6 Ta. Through its 6 O, Zn2 shares a face with 1 Zn, edges with 2 Zn and 3 Ta, and corners with 4 Zn (Zn–O–Zn 112 to 134°) and 3 Ta. Through its 6 O, Ta shares a face with 1 Ta, edges with 3 Zn, and corners with 9 Zn.", "Another structure of this formula, one from the Materials Project in space group P-1, lies 4 meV per atom below the crystal, which counts as a tie, and its volume is about 6% larger.", "No moments survive from a start with parallel spins.", "The band gap is indirect, from a point near k = (0.01, 0.34, 0) to Γ. The least direct gap lies at Γ. Here k is in the reciprocal axes of the conventional cell."]}, "run_times": {"relaxation_and_ground_state": ["The learned potential PET-MAD, first guess at the structure, which DFT may not use (60 atoms): 13 s on 4 vCPUs (Intel Xeon).", "r²SCAN single point, 2 runs (60 atoms): 15 s (60 k-points) and 18 s (16 k-points, spin-polarised) on 16 vCPUs.", "r²SCAN single point (60 atoms, 12 k-points): 25 s on 4 vCPUs (Intel Xeon).", "r²SCAN relaxation (60 atoms, 16 k-points, 6 steps): 19 s on 16 vCPUs (AMD EPYC).", "r²SCAN single point with band energies, 3 runs (60 atoms, 16 k-points): from 11 s (bands at 14 k-points) to 25 s (bands at 47 k-points) on 16 vCPUs, summing to 50 s.", "r²SCAN+SOC single point with band energies, 2 runs (60 atoms, 12 k-points, bands at 14 k-points): 45 to 79 s each on 16 vCPUs (Intel Xeon).", "Together these used 63 vCPU-minutes."]}}